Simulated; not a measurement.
{"formula": "SrMgAuGa2", "space_group": "Imm2", "property": "optical response and colour of a metal", "method": {"name": "r²SCAN", "program": "dft", "known_error": "In our tests on 21 metals, its reflectance near 633 nm missed the measured one by 4 percentage points in the median, but by 19 to 28 in copper, TiN and AuAl₂, and in an earlier test by 38 in VN."}, "notes": ["The spectrum is that of independent particles, without local fields or spin–orbit coupling. The free electrons' damping isn't calculated, but taken as 0.1 eV. The transitions between bands are smeared by 0.1 eV, and their lifetimes, which would smooth peaks and dips, are left out.", "A reflectance is a flat surface's at normal incidence, and the colour is that of its mirror reflection in daylight. They and ε are means over polarisations. The film is free-standing and has that mean ε, and the sunlight is AM1.5G. The sphere is far smaller than the wavelength, and a value for a range is a mean over photon energy. The dip is the lowest clear local minimum from 390 to 750 nm, and its place is only rough.", "r²SCAN puts the filled d bands of Au too high, so any transitions from them begin too low, in a true metal by some tenths of an eV.", "The lowest plasmon is taken as the first energy at which ε₁ rises through zero with an ε₂ under 2, or under 5 if that zero is sharp. The strongest peak of energy loss can lie far higher. Over 8 eV ε₁ often grazes zero, so the plasmon can be many eV wide, and another zero could have counted. Its energy hasn't been tested against measurement."], "values": {"unscreened_plasma_energy_of_free_electrons_eV": 5.12, "least_unscreened_plasma_energy_over_polarisations_eV": 4.63, "polarisation_of_plasmon_and_onset": "along c", "lowest_plasmon_eV": 11.81, "interband_onset_eV": null, "reflectance_percent": {"450 nm": 60, "550 nm": 63, "633 nm": 53, "650 nm": 51}, "permittivity_at_633_nm": {"ε1": 7.0, "ε2": 21}, "dip_in_reflectance": {"wavelength_nm": 690, "reflectance_percent": 50}, "interband_ε2": {"0.5 eV": 39, "0.75 eV": 18, "1 eV": 19, "1.25 eV": 15, "1.5 eV": 18, "2 eV": 22, "3 eV": 10, "5 eV": 4.5}, "colour_CIELAB": {"L*": 82, "a*": -7, "b*": 0, "C*": 7}, "sunlight_absorbed_by_an_opaque_piece_percent": 40, "daylight_through_a_10_nm_film_percent": 17, "width_of_hyperbolic_range_eV": 0.0, "absorption_of_a_small_sphere_in_water_um2_per_um3": {"400 to 700 nm": 15, "700 to 1350 nm": 6.6}, "mean_interband_ε2_from_800_to_2500_nm": 20}, "structure": {"cell": {"a": 4.322, "b": 4.459, "c": 11.459}, "sites": [["Sr", "2a", 0, 0, 0], ["Mg", "2b", 0, 0.5, 0.25], ["Au", "2a", 0, 0, 0.6126], ["Ga", "2a", 0, 0, 0.3865], ["Ga", "2b", 0, 0.5, 0.7527]], "relaxed_in": "r²SCAN", "starting_structure": "a calculated one from the Alexandria database"}, "ground_state": {"method": "r²SCAN", "program": "dft", "energy_above_hull_meV_per_atom": 27, "magnetic_order": "none"}, "notes_on_the_results": {"notes": ["The free electrons' plasma energy is 5.12 eV (4.6 along a, 4.9 along b and 5.8 along c). The plasmon is given for light polarised along c, where the crystal conducts best. With the transitions between bands, the lowest plasmon lies at 11.81 eV, where that polarisation's ε₁ rises through zero and ε₂, with the free electrons' part, is 0.67.", "Up to 8 eV, the mean ε₂ of the transitions between bands has a local peak of 31 at 2.2 eV. For light polarised along c, the ε₂ of the transitions between bands is already over 1 at 0.3 eV, the lowest energy that is looked at, so no onset is given. A clear window, in which it stays under 1 just above the plasmon, is looked for only where the plasmon lies under 5 eV.", "At 633 nm, by axis, ε is 18 + 25i along a, 7.3 + 20i along b and −4.0 + 17i along c. Depending on the polarisation, it reflects 53% along a, 49% along b and 56% along c, a contrast of 7 points.", "The absorption of a small sphere of it in water has no strong, clear peak between 0.5 and 5 eV, but rises to 115 μm² per μm³ by 5 eV. The sphere's plasmon needs ε₁ near −3.5 and a small ε₂.", "From 1.05 eV to 2.16 eV, ε₁ is negative for one polarisation and positive for another. But to count as hyperbolic it has to be larger in size than ε₂ in both, and no such range is 0.05 eV wide. Within that stretch it comes nearest at 1.36 eV, where ε is 10 + 18i along a, 4.7 + 16i along b and −16 + 17i along c."]}, "run_times": {"this_property": ["r²SCAN single point with independent-particle optics (5 atoms, 576 k-points, 71 bands, k·p interpolation between the k-points): 79 s on 4 vCPUs (AMD EPYC)."]}}